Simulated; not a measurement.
{"formula": "Cu2NiSiS4", "space_group": "Fmm2", "property": "electric field gradients and quadrupole couplings", "method": {"name": "r²SCAN", "program": "our DFT code", "known_error": "In our tests on 74 crystals, none a known magnet or with a U, 83 quadrupole couplings lay typically 10% from the measured ones, but small ones can be far off, and in four salts with nearly degenerate d orbitals Fe's Mössbauer splittings were mostly 1.6 to 3 times too large."}, "notes": ["The gradients are for atoms at rest. Vzz is the tensor's principal value of largest size. A coupling is the size of eQVzz/h, for the isotope's tabulated quadrupole moment Q (Stone, IAEA, INDC(NDS)-0833, 2021). A site's number counts its element's sites in the structure's order.", "The gradient at Ni is less sure than the known error says. In our repeats of gradients over 0.3 × 10²¹ V/m² that passed our other checks, our DFT code's and VASP's sizes differed by over a quarter at 17 of 48 sites of Ni and 12 of 44 of Ir, against 4% of all others.", "The gradients are those of the magnetic state, whose order, uneven filling of the orbitals or slight distortion can give a site a gradient or an asymmetry that the structure's symmetry forbids. Where it makes a site's atoms differ, the largest is given. An NQR line leaves out the hyperfine field of that order, which would split it.", "The remaining notes are on the crystal's structure and ground state.", "r²SCAN can give a metal moments that are too large, or that the real one lacks, and can choose the wrong order."], "caution": "Some of these results are doubtful; see the notes after them.", "structure": {"cell": {"a": 7.238, "b": 7.486, "c": 10.273}, "sites": [["Cu", "8b", 0.25, 0.25, 0], ["Ni", "4a", 0, 0, 0.2373], ["Si", "4a", 0, 0, 0.7539], ["S", "8c", 0, 0.2339, 0.6333], ["S", "8d", 0.2446, 0, 0.8735]], "relaxed_in": "r²SCAN", "starting_structure": "a calculated one from the Open Quantum Materials Database"}, "values": {"sites": {"Cu": {"Vzz_1e21_V_per_m2": -1.59, "asymmetry": 0.23, "Vzz_axis": "along c", "isotope": "63Cu", "quadrupole_coupling_size_MHz": 8.47, "highest_NQR_line_MHz": 4.27}, "Ni": {"Vzz_1e21_V_per_m2": -6.45, "asymmetry": 0.96, "isotope": "61Ni", "quadrupole_coupling_size_MHz": 25.3, "highest_NQR_line_MHz": 14.4}, "Si": {"Vzz_1e21_V_per_m2": 0.35, "asymmetry": 0.95}, "S1": {"Vzz_1e21_V_per_m2": 9.32, "asymmetry": 0.26, "isotope": "33S", "quadrupole_coupling_size_MHz": 15.6, "highest_NQR_line_MHz": 7.91}, "S2": {"Vzz_1e21_V_per_m2": 9.33, "asymmetry": 0.5, "isotope": "33S", "quadrupole_coupling_size_MHz": 15.7, "highest_NQR_line_MHz": 8.15}}}, "ground_state": {"method": "r²SCAN", "program": "our DFT code", "energy_above_hull_meV_per_atom": 11, "magnetic_order": "antiferromagnetic"}, "notes_on_the_results": {"notes": ["By Löwdin's projections, Cu's d orbitals hold 9.76 electrons, and dxy + dx²−y² − (dxz + dyz)/2 − dz² is −0.01, with z along the axis of Vzz. These counts move charge from anions to cations, so they compare only between sites with like neighbours, and to about 0.03 electron. A positive imbalance makes Vzz more positive, but uneven p orbitals, which aren't counted, often outweigh it.", "At Ni, Si, S1 and S2, a coarser mesh of k-points may change the gradient by up to a quarter, or by 0.04 × 10²¹ V/m² where it is small.", "Where the asymmetry is near 1, Vzz's sign and axis say little.", "The remaining notes are on the crystal's structure and ground state.", "The crystal's relaxation began in space group I-42m with 8 atoms in the primitive cell, and didn't keep that symmetry.", "The ground state's bands, in r²SCAN, touch or overlap only slightly, and that functional can close a real gap."]}, "run_times": {"this_property": ["Our DFT code, r²SCAN single point with electric field gradients, 2 runs (16 atoms, spin-polarised): 46 s (360 k-points) and 91 s (700 k-points) on 16 vCPUs (AMD EPYC).", "Our DFT code, r²SCAN single point (16 atoms, 360 k-points, spin-polarised): 58 s on 16 vCPUs (AMD EPYC).", "Together these used 52 vCPU-minutes."]}}